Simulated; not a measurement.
{"fragment": "H", "formula": "H", "covered_by": "I*, 6 in the cell, or 5.3 a nm²", "face": "Mo(110)", "about": "Part of a network of reactions for the thermal atomic layer deposition of Mo on itself. The slab was cut from the crystal at rev-vdW-DF2's lattice (a = 3.149 Å), and is 6.7 Å thick, with its lowest 50% of atoms held. In rev-vdW-DF2's tests of this slab with Cl, CO and an adatom, a finer k-mesh than the energies' moved an energy of adsorption by up to 0.03 eV (1.5%), a wider cell (where the site was the same) by 0.02 eV (0.8%), and more held layers by 0.02 eV (0.9%), where the percentages are of those energies' mean size. ", "method": "Plane-wave PAW DFT in our DFT code. rev-vdW-DF2 made the structures and vibrations, from starts that learned potentials proposed, and r²SCAN+rVV10, optB88-vdW and RPBE are single points on those structures. optB88-vdW is close kin to rev-vdW-DF2, so their agreement shows little. RPBE has no dispersion, so it binds large fragments too weakly, to the slab and to each other. A star marks what is adsorbed. Energies are electronic, with no zero-point energy unless they say so. PET-MAD ran with D3 dispersion. The slab is Mo64, with its lowest 32 atoms held, in a cell of 1.12 nm² by 22.5 Å, with a dipole correction. Its k-mesh is 2×2 shifted for structures and 3×3 for energies, which are extrapolated from a Gaussian smearing of 0.2 eV. Each energy had a search for lower electronic states. rev-vdW-DF2's also tested for a magnet, and the other methods have spin only where it found one. In a bond or a structure the slab's atoms are marked (s) and the layer's (l), and z is from the slab's highest atom under the layer alone. Atoms count as bonded within 1.22 times the sum of their covalent radii plus 0.1 Å, and hollows of different stacking aren't told apart. Wavenumbers are with the slab held still, so by the reduced mass the stretch of a bond to one of its atoms is too low, by up to about half where that atom is much the lighter. The layer is held still too, so the stretch of a heavy atom's bond to one of its light atoms can be several times too low. The layer's copies are spectators, and whatever the equation names is added to them. Every structure has that same count, which stay whole on the slab but are arranged anew, and its energy is taken against the layer alone, as its own search arranged it, which needn't be the lowest way. What is added can squeeze the spectators into the rest of a small cell, which can cost more than on a wide face at this coverage. Only a metal atom that is added, bare or in a complex, may bond to spectators, and not if one of its ligands is their like. Any other bond to one counts as another species, and so as another step. Whether such a layer would form, or last at a process's temperature, isn't tested here.", "the_layer_alone_in_rev-vdW-DF2": {"copies_by_their_bonds": {"I to 3 Mo": 6}}, "known_errors": ["Against 9 binding energies of H, O and small molecules on Ru, Rh and Ir, derived from measurements, the mean absolute error was 0.33 eV (29% of the mean size) in rev-vdW-DF2, 0.49 (43%) in r²SCAN+rVV10, 0.33 (29%) in optB88-vdW and 0.29 (25%) in RPBE. In rev-vdW-DF2, all of them were too strong. RPBE's error is mostly that of NH₃ and two alkanes, which it binds too weakly or not at all. In rev-vdW-DF2, 7 differences between them of over 0.2 eV (0.61 on average) were 25% off, and 100% had the right sign. So rev-vdW-DF2 missed our pass mark (0.2 eV and 25%, with differences under 50% off and 85% right in sign). Trends between faces are barely tested. No measured case had a halogen, a precursor or a large ligand, or was on Mo or a compound.", "That check is of clean faces. Among spectators only two values were checked, water's binding among O on Ru and CO's barrier to burning among O on Rh (with 0.44 of a layer, against the measured 0.5), and the mean absolute error was 0.18 eV (20% of the mean size) in rev-vdW-DF2, 0.33 (37%) in r²SCAN+rVV10, 0.18 (21%) in optB88-vdW and 0.27 (30%) in RPBE. These are too few for a pass.", "A lower arrangement may exist. A fragment that is no step's reactant has seldom had such a start.", "Of 161 random states and tops on covered faces, a search twice as long from another seed found one lower by over 0.1 eV for 29 (18%), by 1.12 eV at most, and only a higher one for 25. It found one for 1 of the 2 that had none.", "In 14 random cases with no spin in the narrower cells, VASP's r²SCAN+rVV10 gave the saddles' heights over their two ends within 0.008 eV of this program's on average (1.0% of their mean size), and 0.04 eV at worst."], "search": "The learned potential PET-MAD relaxed 72 starts, and then 32 changes to the lowest. Some were set aside, as it bonded to a spectator (11 starts). Another learned potential relaxed the lowest again. DFT relaxed 4 of the proposed structures.", "reaction": "0.5 H2(g) → H*", "its_energy_eV": {"covered": {"rev-vdW-DF2": -0.61, "r²SCAN+rVV10": -0.71, "optB88-vdW": -0.57, "RPBE": -0.47, "range": "0.24 eV, 41% of their mean size (0.14 eV without RPBE)", "signs": "agree"}, "clean": {"rev-vdW-DF2": -0.7, "r²SCAN+rVV10": -0.81, "optB88-vdW": -0.67, "RPBE": -0.58}}, "rise_from_the_clean_face_eV": {"rev-vdW-DF2": 0.09, "r²SCAN+rVV10": 0.1, "optB88-vdW": 0.1, "RPBE": 0.11, "range": "0.02 eV, of values near zero (0.01 eV without RPBE)", "signs": "agree"}, "in_rev-vdW-DF2": {"bonded": "H to 3 Mo", "bonded_on_the_clean_face": "H to 3 Mo", "bonds_to_the_slab_Å": {"H1–Mo(s)": [1.88, 2.01, 2.02]}, "bader_charge_e": -0.42, "work_function_eV": {"the_layer_alone": 4.17, "with_it": 4.23}, "wavenumbers_cm-1": "793 840 1343", "to_the_nearest_spectators_Å": ["H1–I(l) 3.11", "H1–I(l) 3.25", "H1–I(l) 3.42"], "structure_Å": "H1 0.00 0.00 1.03; Mo(s) 1.41 0.97 -0.03; Mo(s) -0.46 -1.66 -0.01; Mo(s) -1.26 0.89 -0.05; I(l) 0.90 -2.72 2.24; I(l) 2.78 0.94 2.43; I(l) -2.42 2.07 2.27"}, "run_times": ["a search for a fragment's layers with the learned potential PET-MAD (74 atoms): 528 s on 16 vCPUs (AMD EPYC).", "anneals by molecular dynamics, and relaxations with a learned potential, and not DFT (70 atoms): 91 s on one shared H100.", "relaxations with a learned potential, and not DFT, 2 runs (70 to 71 atoms): 1 s each on one shared H100.", "rev-vdW-DF2 relaxation of a slab in our DFT code, 8 runs (70 to 71 atoms): 46 to 129 s each on 16 vCPUs (AMD EPYC).", "rev-vdW-DF2 single point on a slab in our DFT code, with a search for lower electronic states, 3 runs (70 to 71 atoms): 26 to 389 s each on 16 vCPUs (AMD EPYC, Intel Xeon).", "a search for a fragment's poses with the learned potential PET-MAD (65 atoms): 28 s on 16 vCPUs (AMD EPYC).", "a search for a fragment's poses among spectators with the learned potential PET-MAD (71 atoms): 198 s on 16 vCPUs (Intel Xeon).", "r²SCAN+rVV10 single point on a slab in our DFT code, with a search for lower electronic states, 2 runs (70 to 71 atoms): 129 to 207 s each on 16 vCPUs (AMD EPYC).", "optB88-vdW single point on a slab in our DFT code, with a search for lower electronic states, 2 runs (70 to 71 atoms): 42 to 53 s each on 16 vCPUs (AMD EPYC).", "RPBE single point on a slab in our DFT code, with a search for lower electronic states, 2 runs (70 to 71 atoms): 35 to 55 s each on 16 vCPUs (AMD EPYC).", "rev-vdW-DF2 force constants of an adsorbate by finite differences in our DFT code (71 atoms): 104 s on 16 vCPUs (AMD EPYC)."]}